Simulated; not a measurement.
{"formula": "Hf2TiNi2Pd2As4", "space_group": "Pm", "property": "electric field gradients and quadrupole couplings", "method": {"name": "r²SCAN", "program": "our DFT code", "known_error": "In our tests on 74 crystals, 83 quadrupole couplings of various elements lay typically 10% from the measured ones, and within 25% four times in five, though small ones can be far off."}, "notes": ["The gradients are for atoms at rest. Vzz is the tensor's principal value of largest size. A coupling is the size of eQVzz/h, for the isotope's tabulated quadrupole moment Q (Stone, IAEA, INDC(NDS)-0833, 2021). A site's number counts its element's sites in the structure's order.", "Spin–orbit coupling is left out, which can move the gradients at and beside Hf. In our tests it moved some heavy elements' by next to nothing, and Bi's in Bi₂Se₃ by over half."], "caution": "Some of these results are doubtful; see the notes after them.", "structure": {"cell": {"a": 6.4, "b": 3.787, "c": 7.482, "beta": 91.47}, "sites": [["Hf", "1a", 0, 0, 0], ["Hf", "1b", 0.0744, 0.5, 0.3799], ["Ti", "1a", 0.504, 0, 0.8836], ["Ni", "1b", 0.1661, 0.5, 0.7503], ["Ni", "1b", 0.6882, 0.5, 0.1288], ["Pd", "1a", 0.3864, 0, 0.2682], ["Pd", "1a", 0.9005, 0, 0.6258], ["As", "1a", 0.3073, 0, 0.5924], ["As", "1a", 0.7782, 0, 0.3041], ["As", "1b", 0.3001, 0.5, 0.0514], ["As", "1b", 0.7665, 0.5, 0.8167]], "relaxed_in": "r²SCAN", "starting_structure": "a calculated one from the Open Quantum Materials Database"}, "values": {"sites": {"Hf1": {"Vzz_1e21_V_per_m2": -6.68, "asymmetry": 0.08, "isotope": "177Hf", "quadrupole_coupling_size_MHz": 544, "highest_NQR_line_MHz": 117}, "Hf2": {"Vzz_1e21_V_per_m2": 11.0, "asymmetry": 0.66, "isotope": "177Hf", "quadrupole_coupling_size_MHz": 893, "highest_NQR_line_MHz": 182}, "Ti": {"Vzz_1e21_V_per_m2": -1.28, "asymmetry": 0.51, "isotope": "49Ti", "quadrupole_coupling_size_MHz": 7.67, "highest_NQR_line_MHz": 1.6}, "Ni1": {"Vzz_1e21_V_per_m2": 3.53, "asymmetry": 0.24, "isotope": "61Ni", "quadrupole_coupling_size_MHz": 13.8, "highest_NQR_line_MHz": 6.98}, "Ni2": {"Vzz_1e21_V_per_m2": 1.16, "asymmetry": 0.02, "isotope": "61Ni", "quadrupole_coupling_size_MHz": 4.56, "highest_NQR_line_MHz": 2.28}, "Pd1": {"Vzz_1e21_V_per_m2": null}, "Pd2": {"Vzz_1e21_V_per_m2": null}, "As1": {"Vzz_1e21_V_per_m2": 13.1, "asymmetry": 0.65, "Vzz_axis": "at 54° to its shortest bond (to Ni)", "isotope": "75As", "quadrupole_coupling_size_MHz": 98.8, "highest_NQR_line_MHz": 52.7}, "As2": {"Vzz_1e21_V_per_m2": -2.18, "asymmetry": 0.89, "Vzz_axis": "along b", "isotope": "75As", "quadrupole_coupling_size_MHz": 16.4, "highest_NQR_line_MHz": 9.19}, "As3": {"Vzz_1e21_V_per_m2": 6.03, "asymmetry": 0.23, "Vzz_axis": "towards a neighbouring Ni", "isotope": "75As", "quadrupole_coupling_size_MHz": 45.3, "highest_NQR_line_MHz": 22.9}, "As4": {"Vzz_1e21_V_per_m2": 10.2, "asymmetry": 0.02, "Vzz_axis": "at 15° to its shortest bond (to Ni)", "isotope": "75As", "quadrupole_coupling_size_MHz": 76.9, "highest_NQR_line_MHz": 38.4}}}, "ground_state": {"method": "r²SCAN", "program": "our DFT code", "energy_above_hull_meV_per_atom": 13, "magnetic_order": "none"}, "notes_on_the_results": {"notes": ["In 10²¹ V/m², Vzz comes out as −4.27 (asymmetry 0.92) at Pd1 and −4.06 (asymmetry 0.13) at Pd2. That isn't given as a value, since it's what is left of large parts that cancel, on which our codes have disagreed.", "By Löwdin's projections, As1's p orbital along the axis of Vzz holds 1.17 electrons, and the two across it 1.31 each on average; As3's p orbital along the axis of Vzz holds 1.29 electrons, and the two across it 1.32 each on average; As4's p orbital along the axis of Vzz holds 1.23 electrons, and the two across it 1.32 each on average. These counts move charge from anions to cations, so they compare only between sites with like neighbours, and to about 0.03 electron. In our tests an imbalance of under 0.2 electron followed the gradient poorly.", "The gradient at Ni1 and Ni2 is less sure than the known error says. In our repeats of gradients over 0.3 × 10²¹ V/m² that passed our other checks, our DFT code's and VASP's sizes differed by over a quarter at 17 of 48 sites of Ni and 12 of 44 of Ir, against 4% of all others.", "At Hf1, Hf2, Ti, Ni1 and Ni2, a coarser mesh of k-points may change the gradient by up to a quarter, or by 0.04 × 10²¹ V/m² where it is small.", "Where the asymmetry is near 1, Vzz's sign and axis say little."]}, "run_times": {"this_property": ["Our DFT code, r²SCAN single point with electric field gradients, 2 runs (11 atoms): 38 s (480 k-points) and 69 s (1,008 k-points) on 16 vCPUs (AMD EPYC).", "Our DFT code, r²SCAN single point (11 atoms, 480 k-points): 49 s on 16 vCPUs (AMD EPYC).", "Together these used 42 vCPU-minutes."]}}